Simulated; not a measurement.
{"material": "amorphous SiO₂/largely crystalline HfO₂ with an oxide layer of 50% Tb and 50% Zr", "family": "dipole layers between amorphous silica and largely crystalline hafnia", "design": {"dopant": "Zr", "codopant": "Tb", "share": 50}, "added_cations_1e14_per_cm2": {"Tb": 3.63, "Zr": 3.63}, "method": "Learned potentials made this structure. NEP89 quenched the two films, and PET-MAD relaxed them, and then, with every mass set to 25 u, melted the middle of the stack at 5000 K, held it at 3200 K for 4.5 ps, cooled it to 1400 K in 9 ps and then to 100 K, and relaxed it. r²SCAN in our DFT code at 500 eV (PAW, Γ point, dipole correction) then relaxed it for up to 12 steps, towards 0.12 eV/Å. Atoms tagged 0 stayed where the potentials put them, and those tagged 2 moved as one body. The undoped stacks' and crystalline oxides' values were calculated beforehand in our DFT code, with the same PAW files. A threshold shift is the vacuum step of a blank, which is the same stack with a layer of HfO₂, less this stack's. The learned potential is poor for open 4f shells, so it melted Y in place of Tb, and only the DFT relaxation tells the two apart. There Tb is trivalent, with its 4f electrons held in the core, so their levels are left out of the gap.", "check_against_measurements": "This method missed its check: for six elements, differences between mean shifts were 0.32 V off, where 0.25 was allowed and predicting no change gives 0.44. That supports a large change's direction, and not its size. The other quantities are unchecked. No measured shift was compared for Tb. No measured shift was compared for Zr.", "limits": "There is no silicon channel, gate metal or fixed charge, and the layer was put at the interface by hand. The potentials have no explicit long-range electrostatics. PET-MAD's energies favour large dipoles more than r²SCAN's do, so it probably exaggerates differences between layers. The slab's free faces can set its gap. The melt's height is fixed by an assumed volume for each oxide, which the added thickness mostly repeats.", "note": "This is one small glass. Its step scatters from glass to glass by 0.6 to 1.2 V, depending on the layer, so only the mean of many is a prediction. A state's shares are as our DFT code divides it among the atoms, and another division would give other shares.", "caution": "Some of these results are doubtful; see the notes after them.", "zero_of_the_shifts": "The blank only adds HfO₂ to HfO₂, which should shift nothing, yet its vacuum step lies 0.26 ± 0.05 V from that of the stack with no layer, for an unknown cause. So the zero of these shifts is unsure by about that much, and those from the blank were mostly more negative than the measured ones.", "threshold_shift_of_all_cells_V": {"mean": -0.348, "standard_error": 0.06, "cells": 125, "mean_from_the_stack_with_no_layer": -0.085}, "r2SCAN": {"vacuum_step_hafnia_less_silica_eV": -1.195, "slab_gap_eV": 4.261, "highest_filled_state_shares": {"Si": 0.01, "O": 0.94, "Hf": 0.02, "Zr": 0.0, "Tb": 0.02}, "lowest_empty_state_shares": {"Si": 0.0, "O": 0.39, "Hf": 0.6, "Zr": 0.0, "Tb": 0.0}, "threshold_shift_V": -0.947, "largest_force_left_eV_per_angstrom": 0.099, "dopants": {"Tb": {"effective_coordination_number": 5.61, "oxygen_bond_angstrom": 2.274, "share_of_its_oxygens_on_Si": 0.32, "share_of_its_oxygens_on_Hf": 0.58}, "Zr": {"effective_coordination_number": 5.05, "oxygen_bond_angstrom": 2.071, "share_of_its_oxygens_on_Si": 0.58, "share_of_its_oxygens_on_Hf": 0.26}}, "Si_O_Si_bridges": 40, "oxygens_on_one_Si": 16, "O_O_bonds": 0}, "structure_from_the_learned_potentials": {"cell_angstrom": [10.5, 10.5, 29.0], "elements": "Si Si O O O Si O Si Si O O Si O O Si O O O O O O Si O O Si Si Si Si O O O Si O O O O Si O Si O O O O O Si O O O Si O O Si O Si O O Si O O O Si O Si O O O O O Si O Si O Hf O Hf O O O O O O O O O Hf Hf Hf Hf O O O O O O O Hf Hf Hf O O O O O Hf Hf O O O O Hf O Hf O O O Hf O Hf Hf O Hf O O Hf O O O O Hf Hf Hf O Hf O O O O O Hf O Hf O O O O Zr O Tb Tb O O O Tb Tb O O O Zr O O Zr O O O Zr O", "tags": "1101001110111000010010110100001001100010000000110111110001011111001110111111111111212121212221121122212222212222121221221212122121211121211112221111111111111111111111", "positions_angstrom": [[9.091, 4.007, 13.119], [5.655, 7.459, 9.61], [6.332, 1.3, 5.234], [2.409, 5.485, 12.955], [5.314, 8.679, 8.442], [4.929, 1.329, 6.088], [4.774, 1.481, 11.91], [8.206, 2.878, 10.255], [4.46, 6.962, 16.543], [9.841, 3.925, 6.962], [6.698, 2.593, 10.854], [8.243, 8.181, 14.641], [1.112, 3.456, 11.554], [1.359, 10.039, 5.481], [8.41, 9.022, 7.429], [3.289, 8.158, 5.661], [5.456, 6.79, 6.458], [8.92, 3.524, 11.553], [3.045, 9.826, 7.674], [9.927, 9.384, 7.0], [4.352, 6.508, 10.038], [8.284, 3.799, 7.423], [2.95, 2.41, 10.092], [1.956, 2.192, 16.454], [10.483, 0.13, 6.126], [2.484, 9.885, 13.091], [7.74, 1.018, 6.009], [6.879, 6.454, 7.152], [4.402, 2.863, 6.168], [0.426, 1.409, 6.996], [2.397, 0.486, 11.863], [3.821, 6.833, 6.441], [3.861, 0.31, 5.398], [6.939, 1.469, 13.212], [7.789, 4.828, 13.615], [8.003, 7.577, 6.824], [0.567, 2.962, 7.388], [3.082, 6.84, 7.919], [1.686, 3.453, 10.068], [7.867, 2.301, 6.995], [8.279, 9.181, 9.021], [9.19, 0.723, 5.255], [6.716, 6.516, 8.772], [3.444, 5.372, 5.814], [4.472, 10.071, 8.447], [1.948, 3.514, 6.813], [2.337, 0.29, 14.468], [4.148, 0.026, 9.941], [2.856, 9.693, 6.044], [1.18, 8.943, 12.813], [9.627, 9.795, 11.194], [3.332, 5.736, 9.068], [6.051, 7.852, 11.122], [10.162, 9.546, 12.724], [8.104, 3.951, 9.015], [0.556, 2.949, 9.006], [3.469, 4.04, 6.764], [3.84, 9.005, 13.022], [7.447, 10.14, 6.791], [9.189, 8.422, 13.355], [6.383, 1.224, 11.73], [5.048, 5.54, 13.37], [1.258, 4.38, 12.868], [1.622, 3.395, 14.102], [3.98, 4.497, 8.269], [5.157, 0.792, 7.622], [2.08, 5.025, 9.8], [8.746, 1.384, 9.794], [3.511, 1.132, 10.923], [7.414, 4.981, 6.727], [8.452, 10.304, 10.22], [10.322, 5.077, 13.152], [7.445, 6.99, 19.5], [0.402, 7.901, 17.847], [7.492, 1.454, 19.562], [5.055, 5.395, 16.629], [5.796, 0.256, 19.42], [7.41, 3.081, 18.334], [10.159, 0.399, 13.57], [2.358, 0.046, 19.938], [7.404, 5.581, 17.862], [9.189, 2.722, 20.167], [2.203, 9.634, 23.757], [5.628, 7.979, 20.024], [2.201, 2.95, 22.231], [2.136, 3.63, 17.92], [5.7, 8.199, 22.237], [9.283, 9.873, 17.591], [3.951, 6.795, 21.751], [5.59, 2.738, 20.087], [9.203, 9.63, 23.762], [7.451, 9.317, 21.944], [2.2, 1.574, 23.704], [9.225, 8.024, 20.16], [3.667, 7.004, 15.141], [3.953, 0.284, 23.329], [2.256, 9.182, 18.456], [9.217, 4.073, 18.554], [2.202, 6.824, 23.707], [0.452, 9.317, 21.941], [0.454, 6.796, 21.75], [5.779, 0.32, 15.889], [0.451, 4.067, 21.939], [5.701, 2.951, 22.231], [7.452, 0.283, 23.33], [2.199, 4.382, 23.758], [7.45, 6.797, 21.751], [3.571, 4.858, 18.913], [3.95, 1.546, 21.747], [7.452, 5.534, 23.33], [0.454, 1.545, 21.746], [9.202, 2.95, 22.231], [9.069, 5.589, 19.833], [5.703, 4.378, 23.76], [3.84, 10.26, 17.78], [3.951, 5.534, 23.332], [7.453, 1.546, 21.747], [6.019, 9.735, 17.551], [0.452, 5.533, 23.329], [9.202, 6.821, 23.704], [0.525, 1.286, 19.632], [3.952, 4.068, 21.943], [2.181, 7.747, 20.033], [9.202, 8.2, 22.235], [3.492, 7.417, 17.838], [3.955, 9.32, 21.94], [9.202, 1.57, 23.7], [5.835, 5.529, 19.795], [2.203, 8.2, 22.234], [4.027, 1.308, 19.569], [0.452, 0.284, 23.327], [9.222, 0.269, 19.505], [4.091, 6.61, 19.704], [0.287, 2.755, 18.287], [5.701, 9.628, 23.765], [9.395, 4.535, 16.508], [9.202, 4.38, 23.758], [2.27, 2.621, 19.929], [5.59, 4.132, 18.404], [9.795, 0.972, 16.25], [0.234, 6.816, 19.666], [5.703, 1.568, 23.699], [7.452, 4.068, 21.941], [5.699, 6.819, 23.706], [4.16, 2.566, 17.881], [7.596, 5.155, 15.865], [8.339, 9.42, 15.673], [3.868, 1.33, 15.84], [7.792, 1.255, 15.305], [9.406, 2.799, 14.154], [6.849, 3.347, 15.534], [8.821, 6.865, 15.433], [5.991, 3.554, 13.403], [0.348, 6.187, 16.348], [7.713, 8.562, 18.205], [5.678, 7.973, 16.662], [7.621, 0.594, 17.622], [3.365, 4.92, 14.658], [0.674, 5.254, 18.428], [6.998, 10.436, 10.989], [5.197, 7.511, 12.949], [4.29, 3.147, 14.631], [0.756, 10.405, 18.044], [2.149, 4.973, 16.309], [0.594, 1.678, 14.897], [6.741, 7.904, 14.072]]}, "structure_after_r2SCAN": {"cell_angstrom": [10.5, 10.5, 29.0], "elements": "Si Si O O O Si O Si Si O O Si O O Si O O O O O O Si O O Si Si Si Si O O O Si O O O O Si O Si O O O O O Si O O O Si O O Si O Si O O Si O O O Si O Si O O O O O Si O Si O Hf O Hf O O O O O O O O O Hf Hf Hf Hf O O O O O O O Hf Hf Hf O O O O O Hf Hf O O O O Hf O Hf O O O Hf O Hf Hf O Hf O O Hf O O O O Hf Hf Hf O Hf O O O O O Hf O Hf O O O O Zr O Tb Tb O O O Tb Tb O O O Zr O O Zr O O O Zr O", "tags": "1101001110111000010010110100001001100010000000110111110001011111001110111111111111212121212221121122212222212222121221221212122121211121211112221111111111111111111111", "positions_angstrom": [[8.984, 4.137, 13.041], [5.653, 7.464, 9.606], [6.332, 1.3, 5.234], [2.29, 5.64, 12.828], [5.314, 8.679, 8.442], [4.929, 1.329, 6.088], [4.714, 1.476, 11.885], [8.136, 2.874, 10.228], [4.343, 7.137, 16.348], [9.841, 3.925, 6.962], [6.605, 2.585, 10.764], [8.107, 8.339, 14.532], [1.028, 3.533, 11.515], [1.359, 10.039, 5.481], [8.41, 9.022, 7.429], [3.289, 8.158, 5.661], [5.456, 6.79, 6.458], [8.809, 3.549, 11.522], [3.045, 9.826, 7.674], [9.927, 9.384, 7.0], [4.367, 6.486, 10.026], [8.284, 3.799, 7.423], [2.95, 2.489, 10.091], [1.836, 2.357, 16.331], [10.483, 0.13, 6.126], [2.373, 10.005, 13.02], [7.74, 1.018, 6.009], [6.879, 6.454, 7.152], [4.402, 2.863, 6.168], [0.426, 1.409, 6.996], [2.266, 0.572, 11.766], [3.821, 6.833, 6.441], [3.861, 0.31, 5.398], [6.892, 1.528, 13.13], [7.675, 4.968, 13.478], [8.003, 7.577, 6.824], [0.567, 2.962, 7.388], [3.082, 6.84, 7.919], [1.659, 3.494, 10.058], [7.867, 2.301, 6.995], [8.279, 9.181, 9.021], [9.19, 0.723, 5.255], [6.716, 6.516, 8.772], [3.444, 5.372, 5.814], [4.472, 10.071, 8.447], [1.948, 3.514, 6.813], [2.227, 0.424, 14.379], [4.099, 0.052, 9.92], [2.856, 9.693, 6.044], [1.085, 9.028, 12.813], [9.644, 9.872, 11.111], [3.33, 5.739, 9.062], [5.997, 7.91, 11.107], [10.083, 9.662, 12.665], [8.104, 3.951, 9.015], [0.556, 2.949, 9.006], [3.469, 4.04, 6.764], [3.751, 9.178, 12.913], [7.447, 10.14, 6.791], [9.043, 8.581, 13.244], [6.319, 1.224, 11.675], [4.951, 5.643, 13.232], [1.15, 4.523, 12.782], [1.511, 3.573, 14.035], [3.98, 4.497, 8.269], [5.157, 0.792, 7.622], [2.053, 5.058, 9.765], [8.693, 1.404, 9.748], [3.455, 1.168, 10.884], [7.414, 4.981, 6.727], [8.423, 10.331, 10.185], [10.205, 5.214, 13.03], [7.296, 7.157, 19.307], [0.238, 8.092, 17.631], [7.363, 1.645, 19.371], [4.921, 5.562, 16.412], [5.661, 0.459, 19.272], [7.27, 3.254, 18.124], [10.077, 0.54, 13.468], [2.235, 0.237, 19.766], [7.235, 5.756, 17.69], [9.034, 2.93, 19.969], [2.061, 9.836, 23.551], [5.472, 8.184, 19.8], [2.058, 3.152, 22.026], [2.004, 3.829, 17.748], [5.558, 8.401, 22.031], [9.172, 10.008, 17.464], [3.809, 6.998, 21.545], [5.453, 2.943, 19.894], [9.06, 9.832, 23.556], [7.308, 9.52, 21.738], [2.058, 1.776, 23.498], [9.101, 8.227, 19.954], [3.636, 7.192, 14.896], [3.811, 0.487, 23.123], [2.136, 9.388, 18.276], [9.071, 4.265, 18.362], [2.059, 7.026, 23.501], [0.309, 9.519, 21.735], [0.312, 6.999, 21.544], [5.672, 0.455, 15.767], [0.309, 4.27, 21.733], [5.559, 3.153, 22.026], [7.31, 0.485, 23.124], [2.056, 4.584, 23.552], [7.307, 7.0, 21.545], [3.442, 5.052, 18.733], [3.808, 1.748, 21.542], [7.309, 5.736, 23.124], [0.311, 1.748, 21.54], [9.059, 3.152, 22.025], [8.934, 5.796, 19.624], [5.56, 4.581, 23.555], [3.721, 10.449, 17.622], [3.808, 5.736, 23.126], [7.31, 1.748, 21.541], [5.89, 9.893, 17.429], [0.31, 5.735, 23.123], [9.059, 7.023, 23.498], [0.397, 1.479, 19.441], [3.809, 4.27, 21.737], [2.04, 7.948, 19.831], [9.059, 8.402, 22.03], [3.33, 7.584, 17.608], [3.812, 9.522, 21.734], [9.059, 1.772, 23.494], [5.682, 5.731, 19.616], [2.06, 8.402, 22.028], [3.894, 1.5, 19.383], [0.31, 0.487, 23.122], [9.102, 0.472, 19.345], [3.944, 6.813, 19.502], [0.147, 2.959, 18.114], [5.558, 9.83, 23.56], [9.22, 4.717, 16.332], [9.06, 4.582, 23.553], [2.139, 2.82, 19.734], [5.454, 4.319, 18.237], [9.692, 1.116, 16.141], [0.091, 7.022, 19.457], [5.56, 1.77, 23.493], [7.31, 4.27, 21.736], [5.556, 7.021, 23.5], [4.042, 2.76, 17.695], [7.406, 5.339, 15.683], [8.225, 9.578, 15.553], [3.774, 1.505, 15.676], [7.674, 1.442, 15.236], [9.301, 2.954, 14.096], [6.67, 3.527, 15.348], [8.677, 7.015, 15.292], [5.89, 3.654, 13.173], [0.209, 6.346, 16.149], [7.583, 8.731, 18.051], [5.57, 8.118, 16.551], [7.496, 0.738, 17.487], [3.283, 5.051, 14.507], [0.53, 5.446, 18.229], [6.968, 10.444, 10.951], [5.046, 7.625, 12.91], [4.169, 3.272, 14.399], [0.635, 10.586, 17.892], [2.072, 5.174, 16.151], [0.478, 1.826, 14.802], [6.608, 8.017, 14.0]]}, "notes_on_the_results": {"known_limit": "Where our DFT code holds a lanthanide's 4f shell in the core, it uses pslibrary's PAW files with an added f projector. That projector was set by agreement with VASP, so a repeat in VASP isn't wholly independent. "}, "run_times": ["melt and quench of 2 cells with the learned potential PET-MAD, 64 runs (166 atoms): 2,493 to 5,575 s each on 4 vCPUs (AMD EPYC, Intel Xeon).", "r²SCAN relaxation in our DFT code, 127 runs (166 atoms): 112 to 939 s each on 16 vCPUs (AMD EPYC, Intel Xeon).", "HSE06 single point in our DFT code, 4 runs (166 atoms): 434 to 899 s each on 16 vCPUs (AMD EPYC, Intel Xeon)."]}